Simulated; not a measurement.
{"formula": "CaY2F8", "space_group": "Fmm2", "property": "piezoelectric response", "method": {"name": "r²SCAN, from the Berry phases and stresses of strained cells, the Born charges and the vibrations at Γ, at 0 K", "program": "dft", "known_error": "In our tests of r²SCAN on three crystals like wurtzite, d₃₃ was 2 to 20% from the measured one, and a soft crystal's coefficients, or those whose electrons' and atoms' parts largely cancel, can be much further off."}, "notes": ["The coefficients are the independent ones of one domain, in Voigt's notation, with x along a and y in the plane of a and b. e is for a held strain, and d for a free crystal. Both change sign in the inverted crystal.", "The remaining notes are on the crystal's structure and ground state.", "The gap of a halide in r²SCAN is typically 25 to 35% too narrow, by our tests."], "structure": {"cell": {"a": 7.135, "b": 10.721, "c": 8.369}, "sites": [["Ca", "4a", 0, 0, 0], ["Y", "8c", 0, 0.1791, 0.4068], ["F", "4a", 0, 0, 0.2593], ["F", "4a", 0, 0, 0.5527], ["F", "8c", 0, 0.2281, 0.1462], ["F", "16e", 0.1922, 0.1404, 0.8957]], "relaxed_in": "r²SCAN", "starting_structure": "a calculated one from the Alexandria database"}, "values": {"largest_longitudinal_e_C_per_m2": null, "largest_longitudinal_d_pC_per_N": null, "largest_shear_d_pC_per_N": null, "size_of_hydrostatic_d_pC_per_N": null, "largest_longitudinal_g_mV_m_per_N": null, "largest_thickness_coupling_k2_percent": null, "largest_shear_thickness_coupling_k2_percent": null, "largest_clamped_film_e31f_C_per_m2": null, "largest_harvesting_figure_GPa": null, "e_C_per_m2": null, "d_pC_per_N": null}, "ground_state": {"method": "r²SCAN", "program": "dft", "energy_above_hull_meV_per_atom": 52, "magnetic_order": "none"}, "notes_on_the_results": {"notes": ["No reliable coefficients were found. With the atoms free, the lowest eigenvalue of the elastic constants, which counts a shear's constant twice, is −22.9 GPa, and still −8.8 GPa with the vibrations and strains stiffened by their likely error, so in this method the structure is mechanically unstable. The lowest eigenvalue belongs to the strain ε₅, with x along a and y in the plane of a and b. What the strained cells gave in r²SCAN follows. Those numbers are for a cell that is held in this shape, and don't count as results. Elastic constants, with the atoms free and no field: C₁₁ = 158, C₁₂ = 30.7, C₁₃ = 38.3, C₂₂ = 147, C₂₃ = 73.4, C₃₃ = 114, C₄₄ = 11.1, C₅₅ = −11.5 and C₆₆ = 37.0 GPa. Piezoelectric stress coefficients, with x along a and y in the plane of a and b: e₁₅ = 0.27, e₂₄ = −0.74, e₃₁ = −0.50, e₃₂ = −0.52 and e₃₃ = 0.11 C/m²."]}, "run_times": {"this_property": ["r²SCAN DFPT Γ-point phonons, permittivity and Born charges with their ground state (11 atoms, 75 k-points, further k-points of its own for the field's response): 22 s on 16 vCPUs (AMD EPYC).", "r²SCAN single point with Berry-phase polarisation, 7 runs (11 atoms, 5×5×5 k-mesh): 10 to 17 s each on 4 vCPUs (Intel Xeon), summing to 1.7 min.", "Together these used 13 vCPU-minutes."]}}